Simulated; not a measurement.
{"formula": "Al2GeS", "space_group": "I-42d", "property": "surface energy and band edges", "of": {"face": "(1 1 0)", "termination": "Al2GeS, with Al2GeS at 1.97 Å beneath it as cut"}, "method": {"name": "r²SCAN on a slab, with HSE06 for the band edges that are marked so", "program": "dft", "known_error": "In our tests on ten faces, ionisation energies were on average 0.4 eV off in HSE06 and 0.8 in r²SCAN, and up to 1.1 and 1.7 too low (MgO), and seven faces' affinities 0.3 and 0.4 eV off on average, and up to 0.9 and 1.2; the surface energy is untested."}, "notes": ["The band edges are the crystal's own, and leave out the face's states in the gap.", "The cut breaks 4.5 Al–Ge (2.42 Å) and 4.5 Al–S (2.43 Å) bonds per nm², for the two new faces together.", "The slab is bare and stoichiometric. A learned potential (PET-OMat) chose its cut and starting positions, from which r²SCAN relaxed it, with its middle held. A reconstruction may have been missed.", "The remaining notes are on the crystal's structure and ground state.", "The gap in r²SCAN is typically 20 to 30% too narrow, by our tests."], "values": {"surface_energy_J_per_m2": 0.78, "ionisation_energy_eV": 5.33, "electron_affinity_eV": 3.85, "ionisation_energy_hse06_eV": 5.51, "electron_affinity_hse06_eV": 3.74, "gap_at_face_eV": 0.96, "filled_surface_states_above_valence_top_eV": 0.11, "empty_surface_states_below_conduction_bottom_eV": 0.42, "tensile_surface_stress_averaged_over_directions_N_per_m": 0.8, "outer_atoms_move_out_from_slab_middle_A": {"Al": -0.48, "S": -0.05, "Ge": 0.47}}, "structure": {"cell": {"a": 5.563, "c": 11.317}, "sites": [["Al", "8d", 0.2485, 0.25, 0.125], ["Ge", "4a", 0, 0, 0], ["S", "4b", 0, 0, 0.5]], "relaxed_in": "r²SCAN", "starting_structure": "a calculated one from the Alexandria database", "slab": {"atoms": 40, "thickness_A": 19.7, "surface_cell": {"a": 6.89, "b": 6.89, "gamma": 110.4}}}, "ground_state": {"method": "r²SCAN", "program": "dft", "energy_above_hull_meV_per_atom": 41, "magnetic_order": "none"}, "run_times": {"this_property": ["The learned potential PET-OMat, first guess at the structure, which DFT may not use (8 atoms): 11 s on 4 vCPUs (Intel Xeon).", "The learned potential PET-OMat, screening and relaxations of candidate slabs, 3 runs (at most 128 atoms): from 50 s (1 face) to 4.6 min (13 faces) on 16 vCPUs, summing to 6.3 min.", "r²SCAN relaxation in a fixed cell (24 atoms, 9 k-points, cell with vacuum, 7 steps): 27 s on 4 vCPUs (AMD EPYC 9R45).", "r²SCAN relaxation in a fixed cell, 5 runs (cell with vacuum): from 13 s (24 atoms, 9 k-points, 7 steps) to 53 s (80 atoms, 8 k-points, 6 steps) on 16 vCPUs (AMD EPYC), summing to 2.3 min.", "r²SCAN single point, 9 runs: from 8 s (8 atoms, 63 k-points) to 69 s (8 atoms, 1,040 k-points) on 4 vCPUs, summing to 3.5 min.", "r²SCAN single point, 11 runs: from 13 s (40 atoms, 9 k-points, cell with vacuum) to 3.4 min (80 atoms, 50 k-points, cell with vacuum) on 16 vCPUs (AMD EPYC), summing to 9.1 min.", "r²SCAN single point with band energies, 3 runs (cell with vacuum): from 33 s (40 atoms, 9 k-points, bands at 20 k-points) to 1.9 min (80 atoms, 18 k-points, bands at 18 k-points) on 16 vCPUs (AMD EPYC), summing to 3.2 min.", "r²SCAN single point with band energies, 2 runs (8 atoms, bands at 1 k-point): 6 s (75 k-points) and 7 s (5×5×5 k-mesh) on 4 vCPUs (AMD EPYC).", "HSE06 single point with band energies (8 atoms, 5×5×5 k-mesh, bands at 5 k-points): 16 s on 16 vCPUs (AMD EPYC).", "HSE06 single point, 3 runs (cell with vacuum): from 16 s (24 atoms, 4 k-points) to 89 s (48 atoms, 6 k-points) on 16 vCPUs, summing to 2.4 min.", "Together these used 6.6 vCPU-hours.", "These runs were for 5 cuts of its faces together."]}}